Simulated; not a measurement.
{"formula": "K5AgO2Se", "space_group": "P4/mmm", "property": "Bader charges", "method": {"name": "r²SCAN+rVV10, with Bader's analysis of the density", "program": "our DFT code", "known_error": "In our tests on over 100 crystals, our DFT code's and VASP's mean charges of an element differed by 0.01 e in the median, and by about 0.3 e at most, in perchlorates, where our DFT code's match a calculation with all the electrons."}, "notes": ["A Bader charge is not an oxidation state: in a salt it's usually smaller, and in an alloy it also counts how the atoms share the space.", "Our own script averages the atoms' charges, and gives any maximum of the density on a bond between two like atoms of a non-metal or metalloid to those atoms.", "The remaining notes are on the crystal's structure and ground state.", "r²SCAN+rVV10 puts Cu's and Ag's filled d levels too high, so such a compound's gap is typically 0.6 to 1.1 eV too narrow, and can close."], "values": {"mean_charges_e": {"K": 0.79, "Ag": 0.17, "O": -1.29, "Se": -1.53}, "mean_basin_volumes_Å3": {"K": 22.0, "Ag": 38.6, "O": 17.1, "Se": 50.9}}, "structure": {"cell": {"a": 5.222, "c": 9.167}, "sites": [["K", "1a", 0, 0, 0], ["K", "4i", 0, 0.5, 0.2457], ["Ag", "1b", 0, 0, 0.5], ["O", "2g", 0, 0, 0.2815], ["Se", "1c", 0.5, 0.5, 0]], "relaxed_in": "r²SCAN+rVV10", "starting_structure": "a calculated one from the Open Quantum Materials Database"}, "ground_state": {"method": "r²SCAN+rVV10", "program": "our DFT code", "energy_above_hull_meV_per_atom": 0, "magnetic_order": "none"}, "notes_on_the_results": {"notes": ["The basins leave out 6% of the cell, where the density is under 0.001 electrons per bohr³."]}, "run_times": {"this_property": ["Our DFT code, r²SCAN+rVV10 single point with Bader charges (9 atoms, 150 k-points): 19 s on 4 vCPUs (Intel Xeon)."]}}